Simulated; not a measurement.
{"formula": "SrMg5In2", "space_group": "Immm", "property": "Bader charges", "method": {"name": "r²SCAN, with Bader's analysis of the density", "program": "our DFT code", "known_error": "In our tests on over 100 crystals, our DFT code's and VASP's mean charges of an element differed by 0.01 e in the median, and by about 0.3 e at most, in perchlorates, where our DFT code's match a calculation with all the electrons."}, "notes": ["Sites are numbered by element in the order of the structure's list, and are given only where an element's atoms differ by 0.05 e or more.", "A Bader charge is not an oxidation state: in a salt it's usually smaller, and in an alloy it also counts how the atoms share the space.", "Our own script averages the atoms' charges, and gives any maximum of the density on a bond between two like atoms of a non-metal or metalloid to those atoms.", "Electrons between the atoms, as in an electride, count as an atom's unless the density has a maximum there."], "structure": {"cell": {"a": 4.559, "b": 8.554, "c": 10.941}, "sites": [["Sr", "2a", 0, 0, 0], ["Mg", "2d", 0.5, 0, 0.5], ["Mg", "8l", 0, 0.1808, 0.3495], ["In", "4j", 0.5, 0, 0.2374]], "relaxed_in": "r²SCAN", "starting_structure": "a calculated one from the Alexandria database"}, "values": {"mean_charges_e": {"Sr": 1.36, "Mg": 1.02, "In": -3.24}, "charges_of_unlike_sites_e": {"Mg1": 1.07, "Mg2": 1.01}, "mean_basin_volumes_Å3": {"Sr": 23.3, "Mg": 14.1, "In": 59.8}}, "ground_state": {"method": "r²SCAN", "program": "our DFT code", "energy_above_hull_meV_per_atom": 18, "magnetic_order": "none"}, "run_times": {"this_property": ["Our DFT code, r²SCAN single point with Bader charges (8 atoms, 432 k-points): 22 s on 4 vCPUs (AMD EPYC)."]}}